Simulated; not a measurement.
{"material": "amorphous SiO₂/largely crystalline HfO₂ with an oxide layer of 75% Pa and 25% V", "family": "dipole layers between amorphous silica and largely crystalline hafnia", "design": {"dopant": "V", "codopant": "Pa", "share": 75}, "added_cations_1e14_per_cm2": {"Pa": 5.44, "V": 1.81}, "method": "Learned potentials made this structure. NEP89 quenched the two films, and PET-MAD relaxed them, and then, with every mass set to 25 u, melted the middle of the stack at 5000 K, held it at 3200 K for 4.5 ps, cooled it to 1400 K in 9 ps and then to 100 K, and relaxed it. r²SCAN at 500 eV (PAW, Γ point, dipole correction) then relaxed it for up to 12 steps, towards 0.12 eV/Å. Atoms tagged 0 stayed where the potentials put them, and those tagged 2 moved as one body. The undoped stacks' and crystalline oxides' values were calculated beforehand in the DFT code, with the same PAW files. A threshold shift is the vacuum step of a blank, which is the same stack with a layer of HfO₂, less this stack's.", "check_against_measurements": "This method missed its check: for six elements, differences between mean shifts were 0.32 V off, where 0.25 was allowed and predicting no change gives 0.44. That supports a large change's direction, and not its size. The other quantities are unchecked. No measured shift was compared for Pa. No measured shift was compared for V.", "limits": "There is no silicon channel, gate metal or fixed charge, and the layer was put at the interface by hand. The potentials have no explicit long-range electrostatics. PET-MAD's energies favour large dipoles more than r²SCAN's do, so it probably exaggerates differences between layers. The slab's free faces can set its gap. The melt's height is fixed by an assumed volume for each oxide, which the added thickness mostly repeats.", "note": "This is one small glass. Its step scatters from glass to glass by 0.6 to 1.2 V, depending on the layer, so only the mean of many is a prediction. A state's shares are as the DFT code divides it among the atoms, and another division would give other shares.", "zero_of_the_shifts": "The blank only adds HfO₂ to HfO₂, which should shift nothing, yet its vacuum step lies 0.26 ± 0.05 V from that of the stack with no layer, for an unknown cause. So the zero of these shifts is unsure by about that much, and those from the blank were mostly more negative than the measured ones.", "threshold_shift_of_all_cells_V": {"mean": -0.267, "standard_error": 0.06, "cells": 127, "mean_from_the_stack_with_no_layer": -0.001}, "r2SCAN": {"vacuum_step_hafnia_less_silica_eV": -1.185, "slab_gap_eV": 2.391, "highest_filled_state_shares": {"Si": 0.0, "O": 0.95, "Hf": 0.05, "Pa": 0.0, "V": 0.0}, "lowest_empty_state_shares": {"Si": 0.0, "O": 0.25, "Hf": 0.03, "Pa": 0.04, "V": 0.68}, "threshold_shift_V": 0.333, "largest_force_left_eV_per_angstrom": 0.106, "dopants": {"Pa": {"effective_coordination_number": 5.42, "oxygen_bond_angstrom": 2.183, "share_of_its_oxygens_on_Si": 0.27, "share_of_its_oxygens_on_Hf": 0.46}, "V": {"effective_coordination_number": 3.68, "oxygen_bond_angstrom": 1.719, "share_of_its_oxygens_on_Si": 0.12, "share_of_its_oxygens_on_Hf": 0.5}}, "Si_O_Si_bridges": 43, "oxygens_on_one_Si": 10, "O_O_bonds": 0}, "structure_from_the_learned_potentials": {"cell_angstrom": [10.5, 10.5, 30.0], "elements": "Si O Si O O O O O O Si O O O O Si Si O Si O Si O O O O Si O Si Si O O Si O O Si Si Si O O O Si O Si O O O Si Si Si Si O O O O O O O O O O O Si Si O O Si O O Si O O O O O O O Hf Hf O O Hf O O O Hf O O Hf O Hf O O Hf O Hf O O Hf Hf O O Hf O O Hf O O O O Hf Hf Hf O O O O O Hf O Hf O O O O O O O O Hf Hf O O O Hf Hf Hf O O O O O O Hf Hf O O Pa O V O V O O O Pa Pa Pa O O O O Pa O O O O O Pa O O O O O", "tags": "0001010000110101000111100111100111110110010100100001100100011101111000111121211111212121212121111122121121212222111221222221121112212212122212221111111111111111111111111111", "positions_angstrom": [[9.522, 5.212, 6.568], [1.116, 10.161, 7.779], [8.882, 2.516, 6.561], [0.083, 6.967, 10.394], [2.77, 6.05, 5.736], [5.807, 0.916, 13.246], [8.828, 3.955, 5.784], [6.67, 3.954, 9.134], [2.35, 8.626, 5.854], [1.227, 9.735, 6.189], [3.408, 2.173, 12.387], [6.783, 7.931, 12.401], [7.623, 1.512, 6.294], [2.43, 8.158, 10.756], [9.323, 7.994, 6.508], [3.369, 4.669, 9.304], [2.025, 3.406, 5.473], [4.542, 7.228, 9.019], [2.175, 1.933, 7.524], [2.58, 9.78, 11.12], [8.803, 1.385, 10.584], [0.597, 1.834, 9.505], [1.316, 10.222, 12.083], [5.944, 7.46, 8.2], [6.15, 8.318, 6.82], [10.145, 3.144, 14.807], [6.712, 8.266, 10.788], [9.512, 7.863, 9.594], [2.609, 0.182, 9.759], [8.635, 5.38, 7.936], [1.447, 2.0, 6.067], [7.124, 9.849, 10.697], [5.667, 1.907, 10.952], [2.46, 5.315, 15.769], [10.021, 2.492, 10.556], [0.188, 9.951, 13.29], [1.71, 0.561, 5.346], [4.093, 3.253, 9.599], [4.608, 3.129, 17.231], [3.375, 7.465, 6.304], [9.518, 6.581, 5.726], [4.698, 1.212, 12.083], [7.717, 8.217, 6.4], [5.145, 8.069, 10.328], [3.365, 7.484, 7.929], [2.111, 4.739, 6.45], [1.589, 6.724, 10.942], [8.258, 4.146, 8.911], [6.875, 0.624, 7.461], [3.033, 4.495, 7.745], [9.944, 7.774, 8.014], [0.468, 8.446, 13.8], [0.577, 0.591, 14.403], [5.924, 9.937, 6.913], [8.842, 2.826, 8.159], [9.669, 9.42, 10.051], [4.935, 7.755, 5.849], [0.576, 4.932, 6.948], [10.242, 9.147, 5.82], [4.547, 5.729, 9.514], [8.433, 10.469, 9.925], [5.627, 2.692, 9.54], [5.98, 1.523, 8.453], [7.962, 7.472, 10.025], [0.847, 6.885, 13.896], [0.316, 2.697, 11.964], [3.928, 5.757, 16.371], [1.67, 0.915, 8.676], [10.326, 1.927, 6.19], [8.086, 10.448, 8.306], [2.165, 5.377, 10.175], [6.393, 7.174, 16.603], [8.336, 3.492, 16.773], [8.367, 6.192, 21.043], [1.449, 4.59, 24.65], [8.837, 4.743, 15.097], [8.454, 6.035, 23.119], [5.071, 3.326, 20.027], [5.33, 8.88, 20.557], [9.988, 7.424, 20.619], [5.54, 9.829, 15.553], [1.56, 6.395, 12.514], [6.697, 2.199, 22.643], [10.298, 2.24, 20.327], [1.442, 2.146, 24.587], [9.116, 10.153, 12.959], [3.198, 3.442, 24.226], [1.412, 6.457, 20.932], [6.699, 3.449, 24.23], [0.028, 9.112, 19.718], [4.952, 9.841, 24.646], [8.388, 7.84, 16.811], [10.196, 7.442, 22.628], [3.326, 7.151, 20.281], [3.235, 1.31, 18.926], [8.304, 8.7, 20.939], [8.517, 10.102, 19.482], [1.267, 8.94, 18.11], [6.702, 10.169, 22.833], [8.455, 9.847, 24.644], [6.701, 2.177, 20.478], [3.202, 4.913, 22.834], [1.448, 1.17, 20.979], [6.786, 7.314, 20.375], [10.198, 10.168, 22.822], [3.233, 5.147, 19.444], [3.197, 2.192, 22.638], [4.912, 9.974, 18.165], [4.952, 0.784, 23.124], [10.202, 8.696, 24.212], [1.45, 0.78, 23.111], [10.191, 2.196, 22.632], [2.44, 4.201, 14.589], [6.893, 5.629, 18.915], [10.368, 3.546, 18.634], [8.45, 2.154, 24.595], [4.952, 6.032, 23.123], [4.64, 7.161, 18.606], [3.203, 8.694, 24.216], [6.712, 7.447, 22.637], [3.205, 7.44, 22.633], [3.204, 10.165, 22.825], [4.946, 4.593, 24.654], [2.888, 9.191, 19.788], [8.239, 3.365, 20.023], [1.451, 7.399, 24.582], [8.074, 8.47, 14.969], [1.234, 5.1, 18.947], [8.633, 4.613, 18.439], [8.462, 7.403, 24.594], [6.701, 4.92, 22.84], [1.463, 3.62, 20.458], [8.45, 0.788, 23.118], [1.451, 6.027, 23.115], [3.121, 2.476, 20.565], [4.945, 2.15, 24.6], [6.93, 0.795, 19.132], [4.957, 7.4, 24.592], [8.451, 4.597, 24.651], [10.201, 4.914, 22.83], [5.044, 6.293, 21.023], [6.707, 8.697, 24.222], [10.197, 3.443, 24.222], [1.453, 9.841, 24.637], [1.885, 7.154, 18.491], [4.958, 4.923, 18.205], [5.241, 5.631, 12.353], [4.426, 10.06, 19.763], [4.909, 7.348, 14.345], [6.055, 6.501, 13.385], [7.622, 8.418, 18.592], [9.955, 6.122, 19.037], [1.898, 6.727, 15.142], [9.887, 1.645, 16.426], [4.656, 8.12, 16.441], [3.555, 1.202, 16.812], [10.078, 5.948, 14.167], [1.609, 4.768, 17.02], [8.61, 1.001, 21.04], [9.864, 0.99, 18.696], [7.185, 10.033, 14.035], [10.073, 8.968, 17.06], [8.256, 0.787, 15.593], [7.164, 5.376, 14.234], [3.999, 10.231, 11.796], [4.8, 0.946, 20.977], [1.688, 2.454, 13.628], [3.288, 1.447, 14.877], [2.726, 9.562, 16.794], [8.92, 5.942, 16.706], [1.378, 1.796, 16.789], [9.242, 3.938, 10.229]]}, "structure_after_r2SCAN": {"cell_angstrom": [10.5, 10.5, 30.0], "elements": "Si O Si O O O O O O Si O O O O Si Si O Si O Si O O O O Si O Si Si O O Si O O Si Si Si O O O Si O Si O O O Si Si Si Si O O O O O O O O O O O Si Si O O Si O O Si O O O O O O O Hf Hf O O Hf O O O Hf O O Hf O Hf O O Hf O Hf O O Hf Hf O O Hf O O Hf O O O O Hf Hf Hf O O O O O Hf O Hf O O O O O O O O Hf Hf O O O Hf Hf Hf O O O O O O Hf Hf O O Pa O V O V O O O Pa Pa Pa O O O O Pa O O O O O Pa O O O O O", "tags": "0001010000110101000111100111100111110110010100100001100100011101111000111121211111212121212121111122121121212222111221222221121112212212122212221111111111111111111111111111", "positions_angstrom": [[9.522, 5.212, 6.568], [1.116, 10.161, 7.779], [8.882, 2.516, 6.561], [0.1, 6.961, 10.404], [2.77, 6.05, 5.736], [5.883, 0.786, 13.209], [8.828, 3.955, 5.784], [6.67, 3.954, 9.134], [2.35, 8.626, 5.854], [1.227, 9.735, 6.189], [3.484, 2.058, 12.267], [6.824, 7.821, 12.358], [7.623, 1.512, 6.294], [2.47, 8.123, 10.662], [9.323, 7.994, 6.508], [3.388, 4.649, 9.292], [2.025, 3.406, 5.473], [4.542, 7.228, 9.019], [2.175, 1.933, 7.524], [2.641, 9.726, 11.074], [8.782, 1.364, 10.576], [0.573, 1.825, 9.466], [1.405, 10.132, 12.1], [5.944, 7.46, 8.2], [6.15, 8.318, 6.82], [10.386, 2.909, 14.771], [6.735, 8.21, 10.761], [9.532, 7.854, 9.59], [2.615, 0.193, 9.762], [8.635, 5.38, 7.936], [1.447, 2.0, 6.067], [7.134, 9.799, 10.696], [5.744, 1.875, 10.938], [2.557, 4.983, 15.596], [9.998, 2.467, 10.519], [0.244, 9.761, 13.264], [1.71, 0.561, 5.346], [4.109, 3.237, 9.606], [4.586, 2.637, 17.029], [3.375, 7.465, 6.304], [9.518, 6.581, 5.726], [4.794, 1.111, 12.033], [7.717, 8.217, 6.4], [5.16, 8.04, 10.331], [3.365, 7.484, 7.929], [2.111, 4.739, 6.45], [1.622, 6.699, 10.886], [8.258, 4.146, 8.911], [6.875, 0.624, 7.461], [3.033, 4.495, 7.745], [9.944, 7.774, 8.014], [0.609, 8.297, 13.84], [0.56, 0.427, 14.358], [5.924, 9.937, 6.913], [8.842, 2.826, 8.159], [9.683, 9.411, 10.039], [4.935, 7.755, 5.849], [0.576, 4.932, 6.948], [10.242, 9.147, 5.82], [4.548, 5.724, 9.493], [8.433, 10.44, 9.92], [5.646, 2.688, 9.544], [5.98, 1.523, 8.453], [7.986, 7.438, 9.994], [0.984, 6.731, 13.861], [0.317, 2.613, 11.915], [4.043, 5.305, 16.196], [1.67, 0.915, 8.676], [10.326, 1.927, 6.19], [8.086, 10.448, 8.306], [2.159, 5.346, 10.125], [6.424, 6.824, 16.382], [8.439, 3.117, 16.535], [8.45, 5.697, 20.8], [1.536, 4.075, 24.417], [9.007, 4.446, 14.901], [8.542, 5.52, 22.886], [5.164, 2.838, 19.766], [5.379, 8.391, 20.341], [10.07, 6.946, 20.402], [5.467, 9.451, 15.349], [1.687, 6.363, 12.452], [6.785, 1.684, 22.411], [10.38, 1.748, 20.103], [1.53, 1.632, 24.354], [9.189, 9.894, 12.866], [3.285, 2.927, 23.993], [1.494, 5.962, 20.697], [6.786, 2.934, 23.997], [0.108, 8.638, 19.513], [5.04, 9.326, 24.413], [8.42, 7.436, 16.594], [10.283, 6.927, 22.396], [3.41, 6.697, 20.069], [3.409, 0.722, 18.748], [8.39, 8.219, 20.746], [8.606, 9.6, 19.28], [1.338, 8.499, 17.895], [6.79, 9.654, 22.6], [8.542, 9.332, 24.411], [6.788, 1.666, 20.259], [3.29, 4.398, 22.601], [1.531, 0.664, 20.733], [6.857, 6.828, 20.166], [10.286, 9.653, 22.59], [3.297, 4.675, 19.249], [3.284, 1.677, 22.405], [4.997, 9.421, 17.911], [5.04, 0.269, 22.891], [10.289, 8.181, 23.979], [1.537, 0.266, 22.878], [10.278, 1.681, 22.399], [2.505, 3.981, 14.338], [6.951, 5.142, 18.682], [10.436, 3.046, 18.34], [8.538, 1.639, 24.363], [5.04, 5.517, 22.89], [4.701, 6.647, 18.387], [3.291, 8.18, 23.983], [6.8, 6.932, 22.404], [3.293, 6.926, 22.401], [3.291, 9.65, 22.593], [5.034, 4.078, 24.421], [2.964, 8.712, 19.563], [8.324, 2.865, 19.784], [1.539, 6.884, 24.349], [8.053, 8.2, 14.809], [1.314, 4.63, 18.735], [8.704, 4.18, 18.257], [8.549, 6.888, 24.362], [6.788, 4.405, 22.608], [1.554, 3.093, 20.175], [8.537, 0.273, 22.885], [1.538, 5.512, 22.882], [3.204, 1.938, 20.342], [5.032, 1.635, 24.367], [6.992, 0.274, 18.926], [5.044, 6.885, 24.36], [8.539, 4.082, 24.418], [10.288, 4.399, 22.597], [5.129, 5.787, 20.779], [6.794, 8.182, 23.989], [10.285, 2.928, 23.989], [1.54, 9.326, 24.404], [1.938, 6.715, 18.27], [5.001, 4.434, 18.07], [5.581, 5.366, 12.016], [4.502, 9.582, 19.503], [4.949, 6.844, 14.121], [6.229, 6.219, 13.175], [7.72, 7.915, 18.414], [10.044, 5.612, 18.848], [2.052, 6.476, 15.089], [10.016, 1.389, 16.359], [4.65, 7.641, 16.194], [3.691, 0.695, 16.59], [10.226, 5.768, 14.098], [1.684, 4.377, 16.8], [8.688, 0.509, 20.813], [9.921, 0.52, 18.49], [7.25, 9.836, 13.963], [10.125, 8.497, 16.892], [8.368, 0.429, 15.501], [7.384, 5.118, 13.987], [4.082, 10.134, 11.723], [4.909, 0.451, 20.76], [1.752, 2.2, 13.476], [3.253, 1.172, 14.696], [2.823, 9.08, 16.567], [8.985, 5.563, 16.541], [1.536, 1.167, 16.764], [9.234, 3.925, 10.234]]}, "run_times": ["melt and quench of 2 cells with the learned potential PET-MAD, 64 runs (172 atoms): 1,989 to 6,439 s each on 4 vCPUs (AMD EPYC, Intel Xeon).", "r²SCAN relaxation, 128 runs (172 atoms): 423 to 2,079 s each on 16 vCPUs (AMD EPYC, Intel Xeon).", "HSE06 single point, 4 runs (172 atoms): 623 to 1,666 s each on 16 vCPUs (AMD EPYC, Intel Xeon)."]}